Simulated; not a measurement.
{"formula": "VTe2", "space_group": "R3m", "property": "magnetocrystalline anisotropy and orbital moments", "method": {"name": "r²SCAN with spin–orbit coupling, in the projected form, by second variation, summed by tetrahedra", "program": "dft", "known_error": "On 20 ferromagnetic metals in our tests, given their measured structures and orders, it had the measured easy direction for 16 and the anisotropy constant within a factor of two for 10, but another order can reverse its sign. r²SCAN has no unique form for spins that can tilt. On 60 random magnets with small cells, in the DFT code but with smearing, older PAW data and coarser k-meshes, the spin–orbit part in its multicollinear form, which we trust less, differed from the projected form's by a median of 21%, and had the other sign for 6. In the projected form, second variation came within 10% of self-consistent runs for 56 of the 58 of those that had both."}, "notes": ["The anisotropy is for 0 K, and includes the dipolar energy. We haven't tested the orbital moments against measurements.", "An element's sites are numbered as they come in the structure.", "The remaining notes are on the crystal's structure and ground state.", "r²SCAN+rVV10 can give a metal moments that are too large, or that the real one lacks, and can choose the wrong order."], "caution": "The crystal's structure or ground state is in some doubt; see the notes after the results.", "values": {"anisotropy_constant_MJ_per_m3": -2.61, "anisotropy_energy_meV_per_magnetic_atom": -1.3, "easy_plane_at_right_angles_to": "c", "direction_is_clear_of_the_k_point_error": true, "orbital_moments_μB": {"spins along c": {"V": -0.012, "Te1": 0.009, "Te2": 0.009}, "spins along a": {"V": 0.021, "Te1": 0.016, "Te2": 0.016}}}, "structure": {"cell": {"a": 3.613, "c": 20.772}, "sites": [["V", "3a", 0, 0, 0], ["Te", "3a", 0, 0, 0.2502], ["Te", "3a", 0, 0, 0.4168]], "relaxed_in": "r²SCAN+rVV10", "starting_structure": "a calculated one from the Open Quantum Materials Database"}, "ground_state": {"method": "r²SCAN+rVV10", "program": "dft", "energy_above_hull_meV_per_atom": 136, "magnetic_order": "antiferromagnetic", "kind_of_order_is_decided_in_this_method": false}, "notes_on_the_results": {"notes": ["In the calculated order, spins are parallel out to 6.26 Å, and opposed in half of the V–V pairs at 7.23 Å and in all at 8.08 Å. The real crystal's pattern can be another.", "Spin–orbit coupling is added to the collinear state by second variation. In r²SCAN the spin moments within atomic spheres are V ±1.24, Te1 ±0.12, Te2 ±0.12 μB.", "The spins lie in the plane at right angles to c. Along c they cost 1.27 meV per magnetic atom more, so K = −2.61 MJ/m³, to within about 0.02 from the k-points and how they are summed.", "In meV per magnetic atom, the energy along a less that along c is made of −1.28 from spin–orbit coupling in second variation with smearing, +0.02 from removing the smearing and −0.02 from the dipolar fields between the atoms (without a sample's shape). Half the change in each element's spin–orbit energy is V −0.13, Te −0.94. That splits what two elements cause together equally between them, and would add up to the first part if second order were exact.", "Orbital moments are means over a site's atoms, projected on orthogonalised (Löwdin) atomic orbitals, in second variation, and positive where parallel to the atom's spin.", "The dipolar part is summed over the spin density of the run without spin–orbit coupling. It leaves out each atom's field on itself, taking an atom to be all the points that lie nearest to it.", "In its projected form, r²SCAN sees the spin density only along the direction that is being tested, so a tilt of the spins away from that direction has no exchange field.", "The finest k-mesh has 2,048 points. The directions' energies are summed on it by tetrahedra, which have no smearing but converge more slowly with the k-mesh. The density, the spin and orbital moments and the elements' shares have a Gaussian smearing of 0.1 eV. The PAW data and the cutoff, of 429 eV, are the defaults of the DFT code.", "The remaining notes are on the crystal's structure and ground state.", "The crystal lies 136 meV per atom above another structure of this formula, one built by analogy with a form of MnTe₂, in space group Pa-3.", "Another structure of this formula, one from the Materials Project in space group P-3m1, lies 33 meV per atom below the crystal.", "The magnetic order is undecided, since the lowest states are too close to rank with confidence.", "The V ions lie on a symmetry axis and, by a rough count from the net moment, may have their d level partly filled, and no run started from a Jahn–Teller distortion that alternates from ion to ion. So r²SCAN+rVV10 could have missed a gap that needs such a distortion, or an order of the orbitals or charges.", "The ground state's bands, in r²SCAN+rVV10, touch or overlap only slightly, and that functional can close a real gap."]}, "run_times": {"this_property": ["r²SCAN single point (6 atoms, 256 k-points, spin-polarised): 18 s on 4 vCPUs (Intel Xeon).", "NumPy and SciPy, dipolar sum over the spin density: 4 s on 4 vCPUs (Intel Xeon).", "r²SCAN single point with force-theorem magnetic anisotropy, continued from the converged state, 2 runs (6 atoms, 256 k-points, spin-polarised): 58 s and 3.7 min (2,048-point k-mesh for the non-self-consistent bands) on 4 vCPUs (Intel Xeon).", "Together these used 20 vCPU-minutes."]}}